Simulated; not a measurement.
{"formula": "GdZnIn", "space_group": "P6_3/mmc", "property": "magnetic moments under pressure", "method": {"name": "r²SCAN, from cells of slightly less and more volume with the shape and atoms relaxed, at 0 K", "program": "dft", "known_error": "In our tests of r²SCAN on three strongly magnetic metals, the net moment's fall with pressure was within 12% of the measured one in two of them, but three times too small in YFe₂, and in 29 crystals whose d ln m/d ln V was 1 or more, another meta-GGA found no magnetic order in half, and typically differed by a factor of two in the rest."}, "notes": ["The remaining notes are on the crystal's structure and ground state.", "A real form can lie above another if it is made at high pressure or temperature. DFT can also misrank two forms, as r²SCAN puts rutile above anatase, and hcp Co above bcc.", "r²SCAN can choose the wrong magnetic order in a metal."], "structure": {"cell": {"a": 4.678, "c": 7.257}, "sites": [["Gd", "2a", 0, 0, 0], ["Zn", "2c", "1/3", "2/3", 0.25], ["In", "2d", "1/3", "2/3", 0.75]], "relaxed_in": "r²SCAN", "starting_structure": "a calculated one from the Materials Project"}, "values": {"log_moment_slope_with_log_volume": -0.02, "hydrostatic_bulk_modulus_GPa": 65.8}, "ground_state": {"method": "r²SCAN", "program": "dft", "energy_above_hull_meV_per_atom": 30, "magnetic_order": "ferromagnetic"}, "notes_on_the_results": {"notes": ["With 2% less and more volume (steps of 0.02 in ln V), and the shape and atoms relaxed, in the same magnetic order, the pressure changes by +1.37 and −1.26 GPa, which is a bulk modulus of 65.8 GPa. Each 1% of volume changes a by 0.22% and c by 0.56%.", "The integral of the spin density's size, which is 2.57 μB per atom, changes by +0.04% when squeezed and by −0.03% when stretched, so d ln m/d ln V is −0.02. The net moment changes by +0.007 and −0.005 μB per formula unit.", "The remaining notes are on the crystal's structure and ground state.", "The crystal lies 30 meV per atom above another structure of this formula, one from OQMD in space group P6_3mc."]}, "run_times": {"this_property": ["r²SCAN relaxation in a fixed cell, 7 runs (6 atoms, 847 k-points, spin-polarised, 1 step): 10 to 14 s each on 16 vCPUs (AMD EPYC), summing to 83 s."]}}